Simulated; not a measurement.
{"property": "migration barrier of a dopant or an impurity", "host": "Al2O3", "host_structure": "corundum", "guest": "N", "defect": "interstitial N", "charge": -3, "unpaired_electrons": 0, "choice_of_charge": "A rough first look in r²SCAN tried the charges +3, +1, −1 and −3. This one was taken as the lowest of those over part of the gap. It needn't be the stable one at a given Fermi level.", "definition": "The highest point of the lowest path that was found on which the guest can travel without end in at least one direction, counted from the defect's lowest form (a form is a relaxed local minimum), at a fixed charge and spin. As for diffusion in equilibrium, the path needn't pass through that form, though a guest that starts there has to get out of it first. The guest may take a host atom's site while that atom stays beside it (within 3.3 Å for the lowest form, unless the path has a lower one, and about 4.7 Å on the way, or 0.3 Å more in the larger cell). It leaves out the energy to form the defect, and any trapping at others.", "method": "Plane-wave PAW DFT in our DFT code, on the host's r²SCAN lattice, with the supercell fixed and all atoms free. Forms were relaxed from many starts and joined by climbing-image elastic bands, in r²SCAN at 420 eV, in 80 sites with one mean-value k-point. The search then went on from its low forms and hops in 270 sites with the Γ point. In all it took 129 relaxations and 93 bands in r²SCAN. r²SCAN's barrier is from single points on the deciding structures, at 520 eV with one mean-value k-point. HSE06's adds to each of those the change from r²SCAN to HSE06 in the 80-site cell, where both relaxed the forms and the bands. HSE06 had no search of its own. The barrier has no spin polarisation. Single points at 420 eV, with the searches' k-points, then tested the lowest form and the highest saddle against r²SCAN's triplet and, if that lay under 2.5 eV above, against a start with opposite spins. Warnings about magnetism can come from those. A charged cell has a uniform background, and no correction, which would nearly cancel in a barrier. There is no zero-point, thermal, spin–orbit or added dispersion term.", "known_errors": "Against measured barriers of interstitials, r²SCAN missed 13 in covalent semiconductors, mostly silicon, by 0.11 eV on average (at worst 0.75 too low); 5 of H, Li and He in TiO₂, SnO₂ and In₂O₃ by 0.42 eV on average (at worst 1.15 too low); and 10 loosely measured ones, most in nitrides, by 0.43 eV on average (at worst 1.15 too low). HSE06 did about as well. None was of a halogen or in HfO₂, ZrO₂ or Al₂O₃, and a measured barrier can include trapping or be along a harder direction. The search can miss a lower form or path. A second one, with other random starts and twice the effort, moved 3 of 97 barriers by over 0.1 eV. VASP, on the same structures, came within 0.02 eV of 18 r²SCAN barriers of closed-shell defects in hosts with a gap, on average, and 0.11 at worst.", "migration_barrier_eV": {"r2SCAN": 2.48, "HSE06": 2.43}, "r2SCAN_barrier_is_for_travel": "in all three dimensions", "directions": {"about": "These are r²SCAN's as relaxed, and those by extent count from form A. Directions and planes are in the conventional cell, and stand for their equivalents, which together may span more dimensions than one path does. All but the lowest had a lighter search, and so are upper bounds.", "r2SCAN_barriers_by_extent_of_travel_eV": {"in all three dimensions": 2.48}, "if_it_never_rests_on_a_host_site": {"r2SCAN_barrier_eV": 1.48, "from_a_form_whose_r2SCAN_energy_is_eV": 1.54, "which_is": "N between the sites, with a displaced O atom 2.2 Å from it. Nearest to the guest are 4 Al at 1.82 to 1.84 Å and 1 O at 2.23 Å."}}, "path": {"about": "Structures and energies here are r²SCAN's as relaxed, before the final single points, and energies count from form A. A letter stands for all of a form's copies by symmetry, and a hop may be taken either way. Up to five of the lowest forms are listed, with those on the path. Other atoms than those named may lie well off their sites.", "forms": {"A": {"r2SCAN_energy_eV": 0.0, "is": "N on a site of O, with a displaced O atom 2.7 Å from it. Nearest to the guest are 4 Al at 1.84 to 1.92 Å."}, "B": {"r2SCAN_energy_eV": 0.28, "is": "N on a site of O, with a displaced O atom 2.5 Å from it. Nearest to the guest are 4 Al at 1.82 to 1.92 Å."}, "C": {"r2SCAN_energy_eV": 0.28, "is": "N on a site of O, with a displaced O atom 3.3 Å from it. Nearest to the guest are 4 Al at 1.83 to 1.93 Å."}, "D": {"r2SCAN_energy_eV": 0.35, "is": "N on a site of O, with a displaced O atom 3.0 Å from it. Nearest to the guest are 4 Al at 1.81 to 1.92 Å."}, "E": {"r2SCAN_energy_eV": 0.36, "is": "N on a site of O, with a displaced O atom 2.6 Å from it. Nearest to the guest are 4 Al at 1.83 to 1.88 Å."}, "F": {"r2SCAN_energy_eV": 1.03, "is": "N on a site of O, with a displaced O atom 3.5 Å from it. Nearest to the guest are 4 Al at 1.78 to 1.98 Å."}, "G": {"r2SCAN_energy_eV": 1.37, "is": "N 0.5 Å from a site of O, with a displaced O atom 2.4 Å from it. Nearest to the guest are 4 Al at 1.82 to 1.91 Å."}, "H": {"r2SCAN_energy_eV": 1.54, "is": "N between the sites, with a displaced O atom 2.2 Å from it. Nearest to the guest are 4 Al at 1.82 to 1.84 Å and 1 O at 2.23 Å."}}, "hops": [{"hop": 1, "between": ["B", "A"], "largest_moves": "O by 1.1 Å and O by 1.0 Å", "r2SCAN_energies_along_it_eV": [0.28, 0.48, 0.73, 0.35, 0.0]}, {"hop": 2, "between": ["C", "B"], "largest_moves": "O by 1.1 Å, O by 1.0 Å and O by 0.9 Å", "r2SCAN_energies_along_it_eV": [0.28, 0.57, 0.91, 0.67, 0.28]}, {"hop": 3, "between": ["F", "C"], "largest_moves": "O by 1.0 Å and O by 0.9 Å", "r2SCAN_energies_along_it_eV": [1.03, 1.1, 0.96, 0.67, 0.28]}, {"hop": 4, "between": ["G", "F"], "largest_moves": "Al by 1.1 Å", "r2SCAN_energies_along_it_eV": [1.37, 1.47, 1.71, 1.3, 1.03]}, {"hop": 5, "between": ["H", "G"], "largest_moves": "O by 1.0 Å, O by 1.0 Å and N by 0.6 Å", "r2SCAN_energies_along_it_eV": [1.54, 1.73, 1.89, 1.74, 1.51, 1.37]}, {"hop": 6, "between": ["H", "H"], "largest_moves": "N by 1.2 Å and O by 1.2 Å", "r2SCAN_energies_along_it_eV": [1.54, 2.1, 2.48, 1.98, 1.54], "is_the_highest": true}, {"hop": 7, "between": ["F", "D"], "largest_moves": "O by 1.0 Å, O by 1.0 Å and O by 0.9 Å", "r2SCAN_energies_along_it_eV": [1.03, 1.23, 1.03, 0.57, 0.35]}, {"hop": 8, "between": ["D", "B"], "largest_moves": "O by 1.0 Å and O by 1.0 Å", "r2SCAN_energies_along_it_eV": [0.35, 0.56, 0.73, 0.5, 0.28]}], "a_sequence_of_hops_that_repeats": [1, 2, 3, 4, 5, 6, 5, 4, 7, 8, 1], "at_the_highest_saddle": "Nearest to the guest are 3 Al at 1.81 to 1.85 Å, 1 Al at 2.12 Å and 1 O at 2.24 Å."}, "r2SCAN_as_relaxed_by_sites_in_the_supercell_eV": {"80": 2.45, "270": 2.48, "80, for the larger cell's form and saddle": 2.45}, "structures": {"about": "The cells are the host's r²SCAN ones. The atoms are those within 4.5 Å of the guest, in Å from it, as r²SCAN relaxed them. The saddle needn't lie beside the lowest form.", "space_group": "R-3c (167)", "conventional_cell_ang": [[4.759, 0.0, 0.0], [-2.379, 4.121, 0.0], [0.0, 0.0, 12.995]], "supercell_ang": [[-7.138, -12.364, 0.0], [-7.138, 12.364, 0.0], [0.0, -8.242, -12.995]], "lowest_form": ["N 0.00 0.00 0.00", "Al -0.70 -1.52 -0.78", "Al 1.62 -0.26 0.86", "Al -0.62 1.09 1.40", "Al -0.78 1.14 -1.34", "O -2.25 1.21 -0.01", "O 0.94 0.80 2.39", "O -1.50 -0.34 -2.21", "O 0.95 1.29 -2.19", "O 0.64 2.47 0.99", "O -1.67 -0.23 2.21", "O 0.73 -1.60 -2.18", "O 2.62 1.12 0.02", "O 0.94 -1.59 2.21", "O -2.40 -1.70 0.01", "O 2.40 -1.74 0.01", "Al 1.50 2.49 -0.64", "O 0.20 -2.98 0.00", "O -0.31 2.92 -0.91", "Al -3.09 -0.18 0.84", "Al 1.64 -0.20 -2.99", "Al -0.70 -1.60 3.02", "Al 1.64 -2.96 -1.32", "Al 1.66 -3.00 1.33", "O -1.47 2.65 2.16", "O -1.89 2.38 -2.34", "O 3.15 -0.26 2.18", "O -1.46 -2.86 -2.16", "Al -0.75 -1.59 -3.47", "Al -0.69 3.77 0.68", "O 3.30 -0.34 -2.16", "Al 1.48 2.52 2.68", "Al 1.70 -0.25 3.58", "O -1.46 -3.08 2.17", "Al -3.17 2.51 -0.90", "O 0.18 -0.22 -4.33", "Al -3.15 -0.21 -3.02", "Al 4.00 1.17 -1.32", "Al 4.02 1.13 1.33", "O 0.00 -0.39 4.39", "Al 4.03 -1.59 -0.83", "Al -3.09 -2.95 -1.32", "Al -0.73 -4.34 0.84", "Al -3.11 -2.95 1.33"], "highest_saddle": ["N 0.00 0.00 0.00", "Al -0.88 0.39 -1.54", "Al -0.75 0.35 1.65", "Al 1.48 -0.87 0.70", "Al 1.31 1.66 -0.05", "O 1.02 0.35 1.96", "O -0.35 -1.51 -1.68", "Al -0.85 -2.17 -0.08", "O -0.24 2.14 -0.94", "O 2.29 0.30 -0.83", "O -1.77 -1.14 1.43", "Al 1.45 -0.98 -2.10", "O 0.52 -2.35 1.36", "O -2.64 0.32 -0.83", "O -1.84 1.81 1.32", "O 0.53 0.45 -2.95", "O 2.15 -2.20 -0.79", "O 0.70 2.99 1.35", "Al -0.93 3.22 0.46", "Al -3.34 -0.97 0.52", "O -2.63 -2.20 -0.78", "O 3.17 -1.07 1.39", "Al 1.47 1.79 2.81", "Al -0.96 -2.32 2.69", "O 2.94 1.79 1.41", "O -0.24 -0.95 3.64", "O -1.90 -0.73 -3.18", "Al -3.31 1.81 0.03", "O -1.69 1.73 -3.01", "O -0.17 -3.86 -0.79", "Al -0.96 3.20 -2.19", "O 2.35 3.14 -0.81", "O -0.18 1.74 3.61", "Al -3.35 -0.91 -2.14", "O -2.43 3.21 -0.81", "Al -0.82 -2.18 -3.40", "O 0.96 -2.54 -3.12", "O -1.67 -3.62 1.40", "Al 3.87 0.42 -1.66", "O -4.04 0.53 1.36", "Al 1.48 -3.71 -1.68", "O -2.44 0.42 3.59", "O 3.12 -0.85 -2.98", "Al -0.98 0.45 -4.28", "Al 1.44 1.80 -3.80", "Al 3.81 -2.31 0.04", "Al 3.84 0.45 2.26", "O 2.51 0.46 3.70"]}, "warnings_in_any_run_including_those_set_aside": {"cutoff_below_recommended": "The cutoff of 420 eV is below the recommended 500 eV.", "neb_end_point": "The first end point is at least 0.206 eV higher than another geometry on the same side of the energy maximum, so the barrier from this end point is underestimated."}, "run_times": ["a first look at one charge, with several r²SCAN relaxations side by side, in our DFT code (81 atoms): 164 s on 16 vCPUs (AMD EPYC).", "a stretch of the search, which is many r²SCAN relaxations and elastic bands, in our DFT code, 2 runs (81 to 271 atoms): 2,740 to 3,199 s each on 16 vCPUs (AMD EPYC).", "r²SCAN single point, in our DFT code, 2 runs (81 atoms): 13 to 16 s each on 16 vCPUs (AMD EPYC).", "r²SCAN single point, at the higher cutoff and on the finer mesh, in our DFT code, 2 runs (271 atoms): 39 to 51 s each on 16 vCPUs (AMD EPYC).", "relaxations in r²SCAN and then in HSE06, in our DFT code (81 atoms): 40 s on 16 vCPUs (AMD EPYC).", "elastic bands in r²SCAN and then in HSE06, with their ends' relaxations, in our DFT code (81 atoms): 138 s on 16 vCPUs (AMD EPYC).", "HSE06 single point, in our DFT code (81 atoms): 24 s on 16 vCPUs (AMD EPYC).", "r²SCAN single points that test a closed shell against spin-polarised states, in our DFT code, 3 runs (81 to 271 atoms): 34 to 115 s each on 16 vCPUs (AMD EPYC)."]}